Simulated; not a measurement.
{"formula": "CaFeRhAs2", "space_group": "I-4m2", "property": "altermagnetism and spin splitting", "method": {"name": "r²SCAN", "program": "dft", "known_error": "Its classing of a given order agreed with a second analysis for all 137 antiferromagnets in our tests, so it is as sure as the calculated order and structure."}, "notes": ["These values belong to the calculated collinear order, which may well not be the real one, and another order would have others.", "In the calculated order, spins are opposed in all of the Fe–Fe pairs at 4.14 Å and in none at 5.85 Å. The real crystal's pattern can be another.", "The remaining notes are on the crystal's structure and ground state.", "r²SCAN puts the magnetic metals Cr, Fe and Co too low in energy beside many of their compounds, so one that has been made can seem unstable, most of all where that element is among its competing phases.", "r²SCAN can give a metal moments that are too large, or that the real one lacks, and can choose the wrong order."], "caution": "The crystal's structure or ground state is in some doubt; see the notes after the results.", "structure": {"cell": {"a": 4.137, "c": 10.545}, "sites": [["Ca", "2a", 0, 0, 0], ["Fe", "2c", 0, 0.5, 0.25], ["Rh", "2d", 0, 0.5, 0.75], ["As", "4e", 0, 0, 0.3686]], "relaxed_in": "r²SCAN", "starting_structure": "a calculated one, made by putting other elements into a structure from the Materials Project or the Crystallography Open Database and relaxing it with the learned potential PET-OMat"}, "values": {"is_altermagnet": false, "largest_spin_moment_within_a_sphere_μB": 2.62}, "ground_state": {"method": "r²SCAN", "program": "dft", "energy_above_hull_meV_per_atom": 69, "magnetic_order": "antiferromagnetic"}, "notes_on_the_results": {"notes": ["It isn't an altermagnet, since a translation takes one spin's atoms to the other's, which makes the two spins' bands the same at every k-point. None of the orders that were searched is one.", "The remaining notes are on the crystal's structure and ground state.", "In its magnetic order, a distortion strains the crystal by up to 0.2%, which is averaged out in the structure that is given."]}}